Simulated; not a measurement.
{"formula": "ScGa(BO3)2", "space_group": "R-3", "property": "surface energy and band edges", "of": {"face": "(0 1 -1 2)", "termination": "BO, with 2 O at 0.99 Å beneath it as cut"}, "method": {"name": "r²SCAN on a slab, with HSE06 for the band edges that are marked so", "program": "dft", "known_error": "In our tests on ten faces, ionisation energies were on average 0.4 eV off in HSE06 and 0.8 in r²SCAN, and up to 1.1 and 1.7 too low (MgO), and seven faces' affinities 0.3 and 0.4 eV off on average, and up to 0.9 and 1.2; the surface energy is untested."}, "notes": ["The band edges are the crystal's own, and leave out the face's states in the gap.", "The cut parts a slightly buckled plane of atoms, and a face that ends in the whole plane can have very different values.", "The cut breaks 7.6 B–O (1.38 Å) and 7.6 Sc–O (2.13 Å) bonds per nm², for the two new faces together.", "The slab is bare and stoichiometric. A learned potential (PET-OMat) chose its cut and starting positions, from which r²SCAN relaxed it, with its middle held. A reconstruction may have been missed.", "The remaining notes are on the crystal's structure and ground state.", "The gap in r²SCAN is typically 20 to 30% too narrow, by our tests."], "values": {"surface_energy_J_per_m2": 1.23, "ionisation_energy_eV": 8.49, "electron_affinity_eV": 3.45, "ionisation_energy_hse06_eV": 9.35, "electron_affinity_hse06_eV": 2.84, "gap_at_face_eV": 4.29, "filled_surface_states_above_valence_top_eV": 0.75, "tensile_surface_stress_averaged_over_directions_N_per_m": 1.1, "outer_atoms_move_out_from_slab_middle_A": {"O": -0.18, "B": -0.56}}, "structure": {"cell": {"a": 4.659, "c": 14.808}, "sites": [["Sc", "3a", 0, 0, 0], ["Ga", "3b", 0, 0, 0.5], ["B", "6c", 0, 0, 0.2442], ["O", "18f", 0.0129, 0.3018, 0.2461]], "relaxed_in": "r²SCAN", "starting_structure": "a calculated one, made by putting other elements into a structure from the Materials Project or the Crystallography Open Database and relaxing it with the learned potential PET-OMat", "slab": {"atoms": 50, "thickness_A": 17.7, "surface_cell": {"a": 4.66, "b": 5.62, "gamma": 90.0}}}, "ground_state": {"method": "r²SCAN", "program": "dft", "energy_above_hull_meV_per_atom": 0, "magnetic_order": "none"}, "notes_on_the_results": {"notes": ["Relaxing forms new B–O bonds of 1.41 Å in place of severed ones."]}, "run_times": {"this_property": ["The learned potential PET-OMat, first guess at the structure, which DFT may not use (10 atoms): 12 s on 4 vCPUs (AMD EPYC).", "The learned potential PET-OMat, screening and relaxations of candidate slabs, 3 runs (at most 128 atoms): from 87 s (1 face) to 14 min (13 faces) on 16 vCPUs (AMD EPYC), summing to 18 min.", "r²SCAN relaxation in a fixed cell (40 atoms, 12 k-points, cell with vacuum, 6 steps): 11 s on 16 vCPUs (AMD EPYC).", "r²SCAN single point (40 atoms, 15 k-points, cell with vacuum): 9 s on 16 vCPUs (Intel Xeon 6975P-C).", "r²SCAN single point (10 atoms, 135 k-points): 7 s on 4 vCPUs (Intel Xeon 6975P-C).", "r²SCAN relaxation in a fixed cell, 5 runs (cell with vacuum): from 22 s (60 atoms, 6 k-points, 6 steps) to 43 s (50 atoms, 12 k-points, 6 steps) on 16 vCPUs (Intel Xeon), summing to 2.7 min.", "r²SCAN single point, 7 runs: from 11 s (20 atoms, 84 k-points) to 34 s (50 atoms, 20 k-points, cell with vacuum) on 16 vCPUs (Intel Xeon), summing to 2.9 min.", "r²SCAN single point, 3 runs: from 10 s (10 atoms, 140 k-points) to 30 s (40 atoms, 6 k-points, cell with vacuum) on 4 vCPUs (Intel Xeon), summing to 60 s.", "r²SCAN single point with band energies, 3 runs (cell with vacuum): from 62 s (50 atoms, 20 k-points, bands at 38 k-points) to 2.6 min (100 atoms, 12 k-points, bands at 29 k-points) on 16 vCPUs (Intel Xeon), summing to 4.8 min.", "r²SCAN single point with band energies, 2 runs (10 atoms, bands at 1 k-point): 5 s (4×4×4 k-mesh) and 5 s (81 k-points) on 4 vCPUs (Intel Xeon).", "HSE06 single point with band energies (10 atoms, 4×4×4 k-mesh, bands at 1 k-point): 11 s on 16 vCPUs (AMD EPYC).", "HSE06 single point, 3 runs (cell with vacuum): from 50 s (30 atoms, 9 k-points) to 3.5 min (60 atoms, 6 k-points) on 16 vCPUs (Intel Xeon), summing to 6.0 min.", "Together these used 9.4 vCPU-hours.", "These runs were for 3 cuts of its faces together."]}}